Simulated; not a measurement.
{"formula": "Rb2NaAl6F21", "space_group": "C2", "property": "point defect", "of": {"defect": "Mg on Al's site", "site": ["Al", "4c", 0.1867, 0.716, 0.307]}, "method": {"name": "HSE06 supercell at one k-point, with the atoms held where r²SCAN left them after a search in PBEsol, and corrected for its size", "program": "VASP 6.6.1, with our DFT code for the band gap and the permittivities, and pydefect 0.10.1 for the correction", "known_error": "Only two deep acceptors' levels were checked, which were 0.06 and 0.13 eV deeper than measured; it binds localised holes less deeply than our study in r²SCAN, by up to 2 eV in the widest gaps."}, "notes": ["Only the nearest neighbours are listed, so longer bonds may be left out.", "The remaining notes are on the crystal's structure and ground state.", "The gap of a halide in r²SCAN is typically 25 to 35% too narrow, by our tests."], "caution": "Some of these results are doubtful; see the notes after them.", "values": {"host_band_gap_eV": 9.56, "stable_charges": [0, -1], "further_charges_may_be_stable": true, "transition_levels": [{"charges": "0/-1", "above_valence_band_eV": 1.35, "below_conduction_band_eV": 8.22}]}, "structure": {"cell": {"a": 12.044, "b": 6.975, "c": 10.149, "beta": 113.2}, "sites": [["Rb", "4c", 0.1368, 0, 0.9067], ["Na", "2a", 0, 0.4787, 0], ["Al", "4c", 0.0635, 0.4651, 0.6909], ["Al", "4c", 0.1867, 0.2154, 0.31], ["Al", "4c", 0.1867, 0.716, 0.307], ["F", "2b", 0, 0.5127, 0.5], ["F", "4c", 0.0347, 0.6489, 0.2861], ["F", "4c", 0.0526, 0.2839, 0.3397], ["F", "4c", 0.1075, 0.2239, 0.1252], ["F", "4c", 0.1231, 0.4222, 0.8757], ["F", "4c", 0.1402, 0.717, 0.12], ["F", "4c", 0.1454, 0.9647, 0.3118], ["F", "4c", 0.1603, 0.2833, 0.6641], ["F", "4c", 0.1754, 0.6495, 0.712], ["F", "4c", 0.2308, 0.4656, 0.3133], ["F", "4c", 0.2305, 0.7045, 0.4989]], "relaxed_in": "r²SCAN", "starting_structure": "a measured one from the Crystallography Open Database"}, "ground_state": {"method": "r²SCAN", "program": "our DFT code", "energy_above_hull_meV_per_atom": 1, "magnetic_order": "none"}, "notes_on_the_results": {"notes": ["By its imaginary polar vibration the perfect crystal would distort at 0 K, and these numbers are for the undistorted form.", "Charges from +1 to −1 were calculated, in a supercell of 90 atoms whose images lie 10.1 Å apart. There, at one mean-value k-point, away from Γ, VASP relaxed twelve defect structures with PBEsol, and then, with r²SCAN, the best at each charge that the defect held. A relaxation stops, often at its first step in the second functional, once it is predicted to gain under 4 meV more in the first or 8 meV in the second, and that gain is counted. One that runs out of steps may have up to 50 meV left. The size correction (after Kumagai and Oba) uses a static permittivity taken as 4.8 to 11.6 by axis. In our DFT code's perturbation theory with r²SCAN a polar vibration is imaginary, at 26i cm⁻¹, so the crystal has no static permittivity of its own, and that vibration is taken as real and very soft. Of three sites it is on the one that is lowest at a charge of −1, by 0.06 and 0.12 eV in PBEsol. Its other charges were started only there, and on another site its levels may differ.", "VASP then ran HSE06 on two of the defect's structures and on the perfect cell, with the atoms held. Those are the states that were stable in r²SCAN or might become so, and the hybrid hasn't tested any other charge. The valence-band top is the perfect cell's highest level, moved by r²SCAN's step from its k-point to the true top, and the gap of 9.6 eV is HSE06's by our DFT code.", "As the Fermi level rises through the gap, the defect's charge goes from 0 to −1. (0/−1) lies 1.35 eV above the valence-band top and 8.22 eV below the conduction-band bottom. No positive state was found to be stable in the gap (but no starting structure put a second hole into the first one's distortion).", "Counting from the valence-band top, the study from r²SCAN's energies, in the same gap, has (0/−1) at 3.54 eV. That study's energy at a charge of 0 isn't plain r²SCAN's, whose self-interaction tends to spread a carrier. The trapped hole's energy is taken from its orbital, as calculated in the same structure without that carrier.", "At a charge of −1, it has 6 F at 1.93 to 1.96 Å, where Al had 6 F at 1.75 to 1.82 Å. At a charge of 0, with one unpaired electron and 86% of the atoms' spin on one F, it has 5 F at 1.85 to 1.92 Å, where Al had 6 F at 1.75 to 1.82 Å (of which 1 F is now 2.27 Å away).", "With self-interaction taken out, the study in r²SCAN traps a hole 3.54 eV from the valence-band top, at a charge of 0. Methods can differ by half an eV or more on such a carrier, even on one structure.", "At a charge of +1 at least one starting structure didn't settle, or rearranged the whole cell, and is left out.", "HSE06 often makes so wide a gap too narrow, by a few tenths of an eV or, in the widest, by over 2 eV, so levels may lie further from one edge or both than is given, and one just inside the true gap may be missed."]}, "run_times": {"this_property": ["Our DFT code, r²SCAN single point (30 atoms, 24 k-points): 17 s on 4 vCPUs (Intel Xeon).", "Our DFT code, HSE06 single point with band energies (30 atoms, 15 k-points, bands at 1 k-point): 96 s on 16 vCPUs (AMD EPYC).", "Our DFT code, r²SCAN single point with band energies (30 atoms, 63 k-points, bands at 4 k-points): 12 s on 16 vCPUs (AMD EPYC).", "Our DFT code, r²SCAN DFPT Γ-point phonons, permittivity and Born charges with their ground state (30 atoms, 24 k-points, further k-points of its own for the field's response): 72 s on 16 vCPUs (AMD EPYC).", "pydefect, finite-size charge corrections, 21 runs: 2 to 4 s each on 4 vCPUs, summing to 47 s.", "Its runs, timed or not, include those on the perfect crystal, and the semilocal search for the defect's structures."]}}